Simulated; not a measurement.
{"formula": "C6H7Cl2N", "space_group": "P2_1/c", "property": "relaxed structure and formation energy", "method": {"name": "r²SCAN+rVV10", "program": "dft", "known_error": "On molecular and organic crystals with hydrogen in our tests, none with a Hubbard U, it put 14 formation energies 0.1 eV per atom below their measured enthalpies, and made volumes 5% too small, on average. Its competing phases and elements may have used any of our builds. Put on one zero, their energies agreed within 0.13 meV per atom in nine of ten, but about one magnetic run in fifty ended in another state."}, "notes": ["The hull is built from a list of measured and predicted phases of these elements, in the same method. Most of those were relaxed by a learned potential and then loosely by DFT, which in a few left the potential's cell as it was.", "The formation energy leaves out zero-point energy, which matters with so much hydrogen, and in our tests those of compounds rich in N–H bonds lay 0.06 to 0.19 eV per atom below their measured enthalpies.", "The cohesive energy is relative to free atoms, and not to free molecules.", "An organic compound can lie far above the hull and still keep, since its bonds change only over high barriers.", "The groups are judged by their atoms' distances, and leave out bonds to metals.", "A label such as C1 counts that element's sites, in the structure's order.", "The formation energy is relative to graphite, H₂ molecules, N₂ molecules and Cl₂ molecules.", "In a crystal of molecules, the gap in r²SCAN+rVV10 was typically 35 to 45% narrower than by G₀W₀ in our tests."], "values": {"formation_energy_eV_per_atom": -0.19, "energy_above_hull_meV_per_atom": 195, "cohesive_energy_eV_per_atom": 4.57, "band_gap_eV": 3.03, "gap_is_direct": false, "least_direct_gap_eV": 3.07, "density_g_per_cm3": 1.53, "volume_Å3_per_atom": 11.12, "magnetic_order": "none", "covalent_groups_of_non_metals_per_formula_unit": {"C6H7ClN": 1}, "dimensions_of_bonding": 0, "is_polar": false, "nearest_neighbours_Å": {"H–N": 1.06, "C–H": 1.08, "C–N": 1.34, "C–Cl": 1.81, "H–Cl": 1.92}, "neighbours": {"C1": "2 H at 1.09 Å (111° apart), 1 C at 1.49 Å and 1 Cl at 1.81 Å (C–C–Cl 110°)", "C2": "1 N at 1.35 Å and 2 C at 1.39 and 1.49 Å", "C3, C4 and C6": "1 H at 1.08 Å and 2 C at 1.38 to 1.39 Å (C–C–C 119 to 120°)", "C5": "1 H at 1.08 Å, 1 N at 1.34 Å and 1 C at 1.38 Å (N–C–C 120°)", "H1, H2, H3, H5, H6 and H7": "1 C at 1.08 to 1.09 Å", "H4": "1 N at 1.06 Å, facing 1 Cl at 1.92 Å (N–H···Cl 166°)", "N": "1 H at 1.06 Å and 2 C at 1.34 and 1.35 Å (C–N–C 123°)", "Cl1": "1 C at 1.81 Å", "Cl2": "1 H at 1.92 Å"}, "lowest_mixture_of_other_formulas": [{"formula": "C", "share_of_atoms": 0.344}, {"formula": "NH4(HCl)3Cl", "space_group": "R3c", "share_of_atoms": 0.25, "formation_energy_eV_per_atom": -0.674, "structure_is_by_analogy": true}, {"formula": "NH4Cl", "space_group": "P-43m", "share_of_atoms": 0.25, "formation_energy_eV_per_atom": -0.706, "structure_is_from": "the Materials Project"}, {"formula": "CH4", "space_group": "I-43m", "share_of_atoms": 0.156, "formation_energy_eV_per_atom": -0.258, "structure_is_from": "the Materials Project"}], "energy_above_that_mixture_meV_per_atom": 195}, "measured": ["Measured at 133 K: a = 7.927 Å, b = 12.721 Å, c = 7.477 Å and β = 102.38° (Jones et al., Acta Crystallographica C, 2002; COD 2013009). The relaxed volume is 3.4% smaller. In the measured cell, the relaxed fractional coordinates put every atom but H within 0.08 Å of its measured place, and every H within 0.21 Å. A measured place of H is often rough, above all where it was found with X-rays, which hardly see H and put it too near the atom that it is bonded to.", "Measured: volume 11.51 Å³/atom (133 K, diffraction)."], "structure": {"cell": {"a": 7.831, "b": 12.569, "c": 7.362, "beta": 100.93}, "sites": [["C", "4e", 0.0296, 0.1756, 0.3135], ["C", "4e", 0.1374, 0.7217, 0.2853], ["C", "4e", 0.1673, 0.6701, 0.8076], ["C", "4e", 0.3276, 0.6348, 0.9042], ["C", "4e", 0.4194, 0.6849, 0.4523], ["C", "4e", 0.4542, 0.708, 0.98], ["H", "4e", 0.0114, 0.114, 0.4122], ["H", "4e", 0.0641, 0.6151, 0.7514], ["H", "4e", 0.1147, 0.2379, 0.3812], ["H", "4e", 0.249, 0.5711, 0.3241], ["H", "4e", 0.3516, 0.5502, 0.9223], ["H", "4e", 0.4208, 0.1829, 0.4431], ["H", "4e", 0.4879, 0.1232, -0.006], ["N", "4e", 0.2652, 0.6535, 0.3563], ["Cl", "4e", 0.1413, 0.112, 0.1488], ["Cl", "4e", 0.2571, 0.0694, 0.7243]], "relaxed_in": "r²SCAN+rVV10", "before_relaxation": {"source": "a measured one from the Crystallography Open Database", "space_group": "P2_1/c", "cell": {"a": 7.927, "b": 12.721, "c": 7.477, "beta": 102.38}, "sites": [["C", "4e", 0.0336, 0.1772, 0.3145], ["C", "4e", 0.1352, 0.7222, 0.2827], ["C", "4e", 0.1641, 0.6712, 0.808], ["C", "4e", 0.3249, 0.6363, 0.9023], ["C", "4e", 0.4194, 0.6862, 0.4426], ["C", "4e", 0.4526, 0.7085, 0.9719], ["H", "4e", 0.0142, 0.1264, 0.4084], ["H", "4e", 0.075, 0.6223, 0.7614], ["H", "4e", 0.109, 0.2341, 0.3771], ["H", "4e", 0.249, 0.5864, 0.324], ["H", "4e", 0.347, 0.5632, 0.9188], ["H", "4e", 0.438, 0.1855, 0.461], ["H", "4e", 0.4938, 0.1358, 0.0111], ["N", "4e", 0.2641, 0.6548, 0.3487], ["Cl", "4e", 0.1371, 0.1123, 0.1542], ["Cl", "4e", 0.2595, 0.0674, 0.7309]]}}, "notes_on_the_results": {"notes": ["DFT reaches this structure both by itself and after a learned potential has taken the relaxation's first steps. No distortion of lower symmetry was looked for, except any that an order of spins or orbitals brings, so the crystal may be unstable against one.", "The strongest bonds, judged by their lengths, form separate C₆H₇NCl groups and single Cl atoms, and the shortest contact between those is H–Cl at 1.92 Å. Between atoms other than H it is N–Cl at 2.96 Å.", "Another structure of this formula, in space group P-1, made of separate Cl and C₆H₇NCl groups whose atoms are bonded differently, lies 7 meV per atom below the crystal. That structure has a formation energy of −0.197 eV per atom and 10.4 Å³ per atom, and is listed with 32 atoms in its primitive cell. On its own mesh of k-points, that structure's gap is 2.9 eV in r²SCAN+rVV10.", "No moments survive from a start with parallel spins.", "The band gap is indirect, from Γ to the zone-boundary point k = (0.5, 0, 0). The least direct gap lies at the zone-boundary point k = (0.5, 0, 0). Here k is in the reciprocal axes of the conventional cell."]}, "run_times": {"relaxation_and_ground_state": ["The learned potential PET-MAD, first guess at the structure, which DFT may not use (64 atoms): 35 s on 4 vCPUs (AMD EPYC).", "r²SCAN+rVV10 single point, 2 runs (64 atoms, 12 k-points, spin-polarised): 20 to 21 s each on 16 vCPUs (Intel Xeon).", "r²SCAN+rVV10 relaxation, 5 runs (64 atoms): from 17 s (12 k-points, 14 steps) to 30 s (12 k-points, 2 steps) on 16 vCPUs, summing to 1.8 min.", "r²SCAN+rVV10 single point with band energies, 3 runs (64 atoms, 12 k-points): from 6 s (bands at 10 k-points) to 35 s (bands at 69 k-points) on 16 vCPUs, summing to 58 s.", "Together these used 57 vCPU-minutes."]}}